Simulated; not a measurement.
{"formula": "PtSnO4", "space_group": "I4_1md", "property": "Seebeck coefficient against doping and temperature", "of": {"carriers": "electrons"}, "method": {"name": "Boltzmann equation at a constant relaxation time, on r²SCAN's bands with spin–orbit coupling", "program": "The DFT code and BoltzTraP2 26.3.1", "known_error": "In our only tests with gaps over 1 eV in r²SCAN, on three oxides and TiCoSb, whose gaps reach 2.2 eV, it fell short of all 14 measured coefficients, typically by a third."}, "notes": ["BoltzTraP2 interpolated the bands from 149 k-points that symmetry leaves distinct, and misses further points near the edges by about 1 meV.", "Each mass is that of one parabolic band with as many electrons and the same conductivity or Seebeck coefficient. Those are of the electrons alone, and count the undoped crystal's own among them.", "The values without an axis are for grains of all orientations side by side.", "While one sign of carrier conducts, the coefficient depends on how the relaxation time changes with energy, and not on its length. The second set of values has scattering in proportion to the density of states, which in doped crystals missed measurements by more, nearly always falling short, and sometimes had the wrong sign.", "Doping only moves the Fermi level in the static crystal's bands, which is crude at 10²¹ per cm³. Phonon drag and polarons are left out, and whether the crystal can be so doped or so heated isn't calculated.", "The remaining notes are on the crystal's structure and ground state.", "In our tests on compounds of Rh, Ir, Pd, Pt or Au with oxygen or a halogen, the gap in r²SCAN was typically 30 to 50% narrower than HSE06's, which may itself be too wide."], "caution": "Some of these results are doubtful; see the notes after them.", "values": {"net_doping_per_cm3": [1e+18, 1e+19, 1e+20, 1e+21], "seebeck_coefficient_microvolt_per_K": {"300 K": [-483, -288, -122, -68], "600 K": [-607, -411, -230, -119], "900 K": [-686, -503, -313, -158]}, "seebeck_coefficient_with_scattering_by_density_of_states_microvolt_per_K": {"300 K": [-424, -230, -69, 36], "600 K": [-520, -323, -138, 3], "900 K": [-590, -396, -204, -39]}, "seebeck_coefficient_by_axis_microvolt_per_K": {"a": {"300 K": [-488, -293, -126, -69], "600 K": [-611, -414, -232, -120], "900 K": [-690, -504, -314, -158]}, "c": {"300 K": [-466, -271, -106, -61], "600 K": [-595, -399, -222, -116], "900 K": [-670, -499, -310, -162]}}, "conductivity_over_relaxation_time_1e18_per_ohm_m_s": {"300 K": [0.043, 0.43, 3.8, 25], "600 K": [0.033, 0.33, 3.1, 20], "900 K": [0.024, 0.23, 2.2, 16]}, "conductivity_over_relaxation_time_by_axis_1e18_per_ohm_m_s": {"a": {"300 K": [0.05, 0.5, 4.6, 30], "600 K": [0.04, 0.4, 3.7, 25], "900 K": [0.029, 0.28, 2.7, 20]}, "c": {"300 K": [0.03, 0.29, 2.2, 14], "600 K": [0.02, 0.2, 1.8, 11], "900 K": [0.014, 0.13, 1.3, 9.3]}}, "undoped_seebeck_coefficient_microvolt_per_K": {"900 K": -577}, "undoped_seebeck_coefficient_with_scattering_by_density_of_states_microvolt_per_K": {"900 K": -706}, "undoped_seebeck_coefficient_by_axis_microvolt_per_K": {"a": {"900 K": -635}, "c": {"900 K": -376}}, "undoped_conductivity_over_relaxation_time_1e18_per_ohm_m_s": {"900 K": 0.0055}, "undoped_conductivity_over_relaxation_time_by_axis_1e18_per_ohm_m_s": {"a": {"900 K": 0.0064}, "c": {"900 K": 0.0037}}, "undoped_carriers_of_each_sign_per_cm3": {"900 K": 2e+17}, "fermi_level_above_the_conduction_band_bottom_eV": {"300 K": [-0.08, -0.02, 0.07, 0.24], "600 K": [-0.23, -0.11, 0.02, 0.2], "900 K": [-0.42, -0.25, -0.06, 0.15]}, "conductivity_mass_in_electron_masses": {"300 K": [0.65, 0.66, 0.74, 1.1], "600 K": [0.85, 0.85, 0.92, 1.4], "900 K": [1.2, 1.2, 1.3, 1.7]}, "seebeck_mass_in_electron_masses": {"300 K": [0.92, 0.93, 0.99, 2.3], "600 K": [1.2, 1.2, 1.3, 2.2], "900 K": [1.7, 1.7, 1.7, 2.2]}, "highest_power_factor_over_relaxation_time_1e10_W_per_m_K2_s": {"300 K": 11, "600 K": 29, "900 K": 41}, "doping_at_that_power_factor_per_cm3": {"300 K": 1e+21, "600 K": 1e+21, "900 K": 1e+21}, "seebeck_coefficient_at_that_power_factor_microvolt_per_K": {"300 K": -68, "600 K": -119, "900 K": -158}, "with_a_coefficient_of_at_least_100_microvolt_per_K": {"highest_power_factor_over_relaxation_time_1e10_W_per_m_K2_s": {"300 K": 5.7}, "doping_at_that_power_factor_per_cm3": {"300 K": 2e+20}, "seebeck_coefficient_at_that_power_factor_microvolt_per_K": {"300 K": -100}}, "gap_of_these_bands_eV": 1.28}, "structure": {"cell": {"a": 6.564, "c": 6.4}, "sites": [["Pt", "4a", 0, 0, 0], ["Sn", "4a", 0, 0, 0.4945], ["O", "8b", 0, 0.3073, 0.0001], ["O", "8b", 0, 0.309, 0.4929]], "relaxed_in": "r²SCAN", "starting_structure": "a calculated one, made by putting other elements into a structure from the Materials Project or the Crystallography Open Database and relaxing it with the learned potential PET-OMat"}, "ground_state": {"method": "r²SCAN", "program": "dft", "energy_above_hull_meV_per_atom": 18, "magnetic_order": "none"}, "notes_on_the_results": {"notes": ["The undoped crystal's own electrons and holes change the coefficient by 10 μV/K or more up to 10¹⁸ per cm³ at 900 K, and the second set's often at heavier doping and lower temperature too. Those values hang on the gap, and on giving electrons and holes the same relaxation time. r²SCAN usually makes a gap too narrow. HSE06 gives these bands a gap of 2.63 eV.", "The bands have a gap of 1.28 eV, against a gap of 1.26 eV without spin–orbit coupling.", "Within 0.3 eV of their bottom, the conduction bands have minima at a point near k = (0, 0, 0.86) (2 valleys), at a point near k = (0.5, 0.12, 0.5) (4 valleys, in one spin–orbit branch, 0.26 eV higher), at the zone-boundary point k = (0.5, 0, 0.5) (4 valleys, in one spin–orbit branch, 0.27 eV higher) and at Γ (one valley, 0.28 eV higher). Here k is in the reciprocal axes of the conventional cell. Valleys with a barrier of under 15 meV between them count as one. Where the coupling parts the spins, a valley that is named for a point may lie beside it.", "The undoped values hang on the gap, and the coefficient above all on the assumption that electrons and holes have the same relaxation time. At 300 and 600 K the gap is too wide for the sums to give them.", "The highest power factor is sought among the dopings of 10¹⁷ to 10²¹ per cm³ that give the coefficient the carriers' own sign, and leave the Fermi level within 0.5 eV of the gap. At 300, 600 and 900 K it is still rising at one of those limits. At 300 K its coefficient is under 100 μV/K in size, so the carriers' own conduction of heat would leave a poor thermoelectric."]}, "run_times": {"this_property": ["r²SCAN+SOC single point with band energies, 3 runs (12 atoms, 4×4×4 k-mesh): from 10 s (bands at 36 k-points) to 22 s (bands at 98 k-points) on 16 vCPUs, summing to 42 s.", "r²SCAN+SOC single point with band energies (12 atoms, 4×4×4 k-mesh, bands at 3 k-points): 14 s on 4 vCPUs (AMD EPYC).", "BoltzTraP2, band interpolation and Boltzmann transport (12 atoms, 14 bands, 149 irreducible k-points): 11 s on 4 vCPUs (Intel Xeon).", "BoltzTraP2, band interpolation and search for valleys (12 atoms, 14 bands, 149 irreducible k-points): 12 s on 4 vCPUs (Intel Xeon).", "Together these used 14 vCPU-minutes."]}}